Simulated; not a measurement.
{"title": "Sn in place of Si, by its depth in Si(001)-2×1, with its top layer of P", "sort": "surface segregation", "process": "epitaxy on Si from the vapour, or its doping, pretreatment or contamination", "equation": "Sn (deep) + Si (shallow) → Sn (shallow) + Si (deep)", "surface": "Si(001)-2×1, with its top layer of P: rows of dimers, eight to a cell. It is clean.", "series": [{"series": "surface segregation, as the dopant changes (crystal: Si; face: (001)-2×1; cover: none; top layers: with its top layer of P; where the dopant replaces only Si, whose outermost layer is the buried second one)", "what_changes": "the dopant", "here": "Sn"}, {"series": "surface segregation, as the top layers change (dopant: Sn; crystal: Si; face: (001)-2×1; cover: none)", "what_changes": "the top layers", "here": "with its top layer of P, where the dopant replaces only Si, whose outermost layer is the buried second one"}], "method": {"slab": "The slab has 14 atomic layers, and was built at the bulk's r²SCAN+rVV10 lattice constants. Its lowest two layers are held, as is the underside's ending of H. The top's reconstruction and cover were chosen, and weren't tested against others. The dopant was relaxed from the lattice's sites. No other form, such as an interstitial, was searched for. For this record DFT relaxed all but the 64 held atoms of the slab's 256 (SnSi₂₀₇P₁₆H₃₂), in a periodic cell of 15.37 by 15.37 Å at 90° (2.36 nm²) that is 32.5 Å high. Any DFT that went into making the slab beforehand, as for its lattice constants, was done in our DFT code, another plane-wave PAW code.", "dft": "Plane-wave PAW DFT in VASP 6.6.1, with a cutoff of 500 eV, the single k-point (0.25, 0.25), Gaussian smearing of 0.02 eV and a dipole correction. The PAW datasets are VASP's H_GW, P_h, Si and Sn_d, whose projectors are applied in real space on slabs. Structures were converged on r²SCAN+rVV10's own forces, to 0.03 eV/Å unless a doubt says otherwise, by our optimiser, in which a learned potential only chooses the next point. Each energy is then a single point from a fresh start, with its total moment held at a whole number. Where a closed shell on a slab had orbitals that polarise easily, or a narrow gap, a start with opposed moments was tried too, and a triplet if that won, if the gap was narrow or, in r²SCAN+rVV10, if one atom had filled and empty levels close together. A molecule with a small gap was tried at other total moments. Other methods began from r²SCAN+rVV10's moments, and on a slab kept an open shell's total. The lowest state is given, and that search can miss a lower one. The values in HSE06-D3(BJ), rev-vdW-DF2 and RPBE are such single points on r²SCAN+rVV10's structures, and not those methods' own minima or saddles. RPBE has no dispersion term, so can put a state that dispersion binds, as it does a large adsorbed molecule, far too high. Short launches in RPBE start each run, seed its spins, and print the charges of r²SCAN+rVV10's orbitals, which they then hold still. Their energies and forces, of which VASP can warn, aren't used.", "search": "Each slab was relaxed by DFT from the built lattice, with no search for rebuilt forms, so a lower form may exist."}, "known_errors": ["This sort of step missed our check against measurements. Against 6 measured segregation enthalpies on Si(001) and Ge(001), r²SCAN+rVV10 was off by 0.29 eV on average (53% of their mean size), and too low in 4. On the same structures the error was 0.30 eV (53%) in HSE06-D3(BJ), 0.26 eV (47%) in rev-vdW-DF2, 0.28 eV (51%) in RPBE. Of 9 differences over 0.3 eV between those cases, r²SCAN+rVV10 had the right sign in 8, and was off by 0.39 eV (72%) on average. The references are all one laboratory's, from growth that may not have reached equilibrium, and no compound was checked. These checks, and any counts of repeated searches, are from calculations in our DFT code, another code. On our DFT code's structures for 81 cases, VASP's barriers and energies differed from that code's by a mean 0.016 eV in r²SCAN+rVV10 (1.4% of their mean size), by 0.009 eV or less in HSE06-D3(BJ) and RPBE (under 1%), and by 0.031 eV in rev-vdW-DF2 (3%). In the 38 quickest of 64 cases that were repeated whole, r²SCAN+rVV10's values differed by a median 0.013 eV (1%). But three of those searches ended with another path or site, and had values up to fourfold, or 1.5 eV, apart.", "In our DFT code, a finer k-mesh moved barriers and reaction energies by under 0.01 eV on average (under 1%), and by 0.17 eV at most.", "Segregation energies can depend more on the k-mesh than that average, where the dopant gives a carrier. A dopant can also give its carrier to the surface's own states, and its energy then needn't have levelled off by the deep reference's layer. Those tests were in our DFT code.", "Energies are electronic ones, extrapolated to no smearing, with no zero-point, thermal or entropy terms and no spin–orbit coupling. They hold for this slab and coverage, and the slab's size wasn't varied for this case."], "doubts": ["Some of these results are doubtful; see the notes after them."], "values": [{"quantity": "segregation energy to the second atomic layer", "definition": "The neutral slab's energy with the Sn atom there, less that with it in the ninth atomic layer, so it's negative where the shallower site is favoured. There is one Sn atom to 236 Å² of the face, so neither state is the dilute bulk's.", "eV": {"r²SCAN+rVV10": -0.57, "HSE06-D3(BJ)": -0.55, "rev-vdW-DF2": -0.56, "RPBE": -0.57}, "agreement": "The slab's 3 methods with dispersion agree on the sign, and span 0.02 eV, or 4% of r²SCAN+rVV10's value. RPBE, without dispersion, has the same sign as r²SCAN+rVV10."}, {"quantity": "segregation energy to the third atomic layer (between the dimer rows)", "definition": "As for the value before, at this site.", "eV": {"r²SCAN+rVV10": -0.5, "HSE06-D3(BJ)": -0.49, "rev-vdW-DF2": -0.46, "RPBE": -0.48}, "agreement": "The slab's 3 methods with dispersion agree on the sign, and span 0.04 eV, or 8% of r²SCAN+rVV10's value. RPBE, without dispersion, has the same sign as r²SCAN+rVV10."}, {"quantity": "segregation energy to the third atomic layer (under a dimer row)", "definition": "As for the value before, at this site.", "eV": {"r²SCAN+rVV10": 0.4, "HSE06-D3(BJ)": 0.45, "rev-vdW-DF2": 0.35, "RPBE": 0.36}, "agreement": "The slab's 3 methods with dispersion agree on the sign, and span 0.10 eV, or 25% of r²SCAN+rVV10's value. RPBE, without dispersion, has the same sign as r²SCAN+rVV10."}, {"quantity": "segregation energy to the fourth atomic layer (between the dimer rows)", "definition": "As for the value before, at this site.", "eV": {"r²SCAN+rVV10": -0.34, "HSE06-D3(BJ)": -0.34, "rev-vdW-DF2": -0.32, "RPBE": -0.33}, "agreement": "The slab's 3 methods with dispersion agree on the sign, and span 0.02 eV, or 6% of r²SCAN+rVV10's value. RPBE, without dispersion, has the same sign as r²SCAN+rVV10."}, {"quantity": "segregation energy to the fourth atomic layer (under a dimer row)", "definition": "As for the value before, at this site.", "eV": {"r²SCAN+rVV10": 0.28, "HSE06-D3(BJ)": 0.29, "rev-vdW-DF2": 0.25, "RPBE": 0.26}, "agreement": "The slab's 3 methods with dispersion agree on the sign, and span 0.04 eV, or 14% of r²SCAN+rVV10's value. RPBE, without dispersion, has the same sign as r²SCAN+rVV10."}, {"quantity": "segregation energy to the sixth atomic layer", "definition": "As for the value before, at this site.", "eV": {"r²SCAN+rVV10": -0.02, "HSE06-D3(BJ)": -0.01, "rev-vdW-DF2": -0.02, "RPBE": -0.02}, "agreement": "The slab's 3 methods with dispersion agree on the sign, and span 0.01 eV."}], "notes": ["HSE06-D3(BJ)'s exact exchange is on VASP's coarser grid (PRECFOCK = Fast). "], "states": {"about": "All of these are r²SCAN+rVV10's, unless a key names another method. An atom's number is its place in the cell, and a bonded neighbour is any atom within about 1.3 times the sum of the covalent radii, which at a saddle can be a mere contact. A slab's gap and edges are those of the whole thin slab at its k-points, surface states and underside included, so they aren't the material's own. Those points omit Γ, so they can overstate even the slab's gap, and serve only to compare states. The dipole is the whole cell's, and is positive where its positive end is on top. Bader's charges are left out where their basins were doubtful, and on a slab with covalent bonds between like atoms, where their signs can mislead. Hirshfeld's are on another scale, and are usually several times smaller. ", "each": [{"state": "Sn in the second atomic layer", "formula": "SnSi₂₀₇P₁₆H₃₂", "forms_relaxed_by_dft": 4, "bonded_neighbours_Å": {"Sn23": "Si39 2.54, Si38 2.60, P7 2.61, P11 2.61"}, "hirshfeld_charges_e": {"Sn23": 0.17}, "gap_eV": {"r²SCAN+rVV10": 1.2, "HSE06-D3(BJ)": 1.63}, "band_edges_from_the_vacuum_eV": {"r²SCAN+rVV10": {"highest_filled": -5.83, "lowest_empty": -4.63}, "HSE06-D3(BJ)": {"highest_filled": -6.08, "lowest_empty": -4.45}}, "dipole_e_Å": -1.1, "positions_Å": "P7 8.57 3.63 24.69; P11 8.57 7.90 24.69; Sn23 7.82 5.76 23.39; Si38 5.59 5.77 22.06; Si39 9.68 5.76 21.66"}, {"state": "Sn in the third atomic layer (between the dimer rows)", "formula": "SnSi₂₀₇P₁₆H₃₂", "forms_relaxed_by_dft": 2, "bonded_neighbours_Å": {"Sn38": "Si23 2.58, Si22 2.58, Si54 2.58, Si58 2.58"}, "hirshfeld_charges_e": {"Sn38": 0.09}, "gap_eV": {"r²SCAN+rVV10": 1.18, "HSE06-D3(BJ)": 1.6}, "band_edges_from_the_vacuum_eV": {"r²SCAN+rVV10": {"highest_filled": -5.82, "lowest_empty": -4.65}, "HSE06-D3(BJ)": {"highest_filled": -6.07, "lowest_empty": -4.47}}, "dipole_e_Å": -1.09, "positions_Å": "Si22 3.45 5.77 23.38; Si23 8.06 5.76 23.38; Sn38 5.76 5.76 22.22; Si54 5.76 3.73 20.64; Si58 5.76 7.80 20.64"}, {"state": "Sn in the third atomic layer (under a dimer row)", "formula": "SnSi₂₀₇P₁₆H₃₂", "forms_relaxed_by_dft": 2, "bonded_neighbours_Å": {"Sn39": "Si55 2.49, Si59 2.49, Si24 2.50, Si23 2.50"}, "hirshfeld_charges_e": {"Sn39": 0.05}, "gap_eV": {"r²SCAN+rVV10": 1.18, "HSE06-D3(BJ)": 1.6}, "band_edges_from_the_vacuum_eV": {"r²SCAN+rVV10": {"highest_filled": -5.81, "lowest_empty": -4.64}, "HSE06-D3(BJ)": {"highest_filled": -6.06, "lowest_empty": -4.46}}, "dipole_e_Å": -1.11, "positions_Å": "Si23 7.81 5.77 23.39; Si24 11.40 5.76 23.39; Sn39 9.60 5.76 21.64; Si55 9.60 3.69 20.28; Si59 9.61 7.84 20.28"}, {"state": "Sn in the fourth atomic layer (between the dimer rows)", "formula": "SnSi₂₀₇P₁₆H₃₂", "forms_relaxed_by_dft": 2, "bonded_neighbours_Å": {"Sn58": "Si74 2.57, Si75 2.57, Si38 2.57, Si42 2.57"}, "hirshfeld_charges_e": {"Sn58": 0.09}, "gap_eV": {"r²SCAN+rVV10": 1.18, "HSE06-D3(BJ)": 1.61}, "band_edges_from_the_vacuum_eV": {"r²SCAN+rVV10": {"highest_filled": -5.82, "lowest_empty": -4.64}, "HSE06-D3(BJ)": {"highest_filled": -6.05, "lowest_empty": -4.44}}, "dipole_e_Å": -1.11, "positions_Å": "Si38 5.77 5.62 22.27; Si42 5.77 9.75 22.27; Sn58 5.76 7.69 20.75; Si74 3.80 7.69 19.10; Si75 7.73 7.69 19.10"}, {"state": "Sn in the fourth atomic layer (under a dimer row)", "formula": "SnSi₂₀₇P₁₆H₃₂", "forms_relaxed_by_dft": 2, "bonded_neighbours_Å": {"Sn59": "Si43 2.49, Si39 2.49, Si75 2.51, Si76 2.51"}, "hirshfeld_charges_e": {"Sn59": 0.07}, "gap_eV": {"r²SCAN+rVV10": 1.2, "HSE06-D3(BJ)": 1.62}, "band_edges_from_the_vacuum_eV": {"r²SCAN+rVV10": {"highest_filled": -5.83, "lowest_empty": -4.63}, "HSE06-D3(BJ)": {"highest_filled": -6.08, "lowest_empty": -4.46}}, "dipole_e_Å": -1.11, "positions_Å": "Si39 9.61 5.63 21.77; Si43 9.61 9.75 21.77; Sn59 9.61 7.69 20.38; Si75 7.45 7.69 19.10; Si76 11.77 7.69 19.10"}, {"state": "Sn in the sixth atomic layer", "formula": "SnSi₂₀₇P₁₆H₃₂", "forms_relaxed_by_dft": 2, "bonded_neighbours_Å": {"Sn87": "Si102 2.52, Si71 2.53, Si75 2.53, Si103 2.54"}, "hirshfeld_charges_e": {"Sn87": 0.08}, "gap_eV": {"r²SCAN+rVV10": 1.18, "HSE06-D3(BJ)": 1.61}, "band_edges_from_the_vacuum_eV": {"r²SCAN+rVV10": {"highest_filled": -5.83, "lowest_empty": -4.65}, "HSE06-D3(BJ)": {"highest_filled": -6.08, "lowest_empty": -4.47}}, "dipole_e_Å": -1.1, "positions_Å": "Si71 7.60 3.70 19.31; Si75 7.60 7.83 19.31; Sn87 7.63 5.76 17.84; Si102 5.62 5.77 16.32; Si103 9.75 5.76 16.44"}, {"state": "Sn in the ninth atomic layer", "formula": "SnSi₂₀₇P₁₆H₃₂", "forms_relaxed_by_dft": 2, "bonded_neighbours_Å": {"Sn139": "Si122 2.52, Si155 2.53, Si151 2.53, Si123 2.53"}, "hirshfeld_charges_e": {"Sn139": 0.08}, "gap_eV": {"r²SCAN+rVV10": 1.17, "HSE06-D3(BJ)": 1.6}, "band_edges_from_the_vacuum_eV": {"r²SCAN+rVV10": {"highest_filled": -5.83, "lowest_empty": -4.65}, "HSE06-D3(BJ)": {"highest_filled": -6.08, "lowest_empty": -4.48}}, "dipole_e_Å": -1.11, "positions_Å": "Si122 5.62 7.69 15.19; Si123 9.75 7.69 15.28; Sn139 7.71 7.69 13.78; Si151 7.70 5.63 12.31; Si155 7.70 9.74 12.31"}]}, "notes_on_the_results": {"doubts": ["As DFT relaxed the state “Sn in the third atomic layer (under a dimer row)”, P8–Sn39 and P11–Sn39 parted."]}, "run_times": ["r²SCAN+rVV10 relaxation in VASP, with the learned potential PET-MAD choosing the steps, 16 runs (256 atoms): 2,502 to 6,547 s each on 32 vCPUs (AMD EPYC, Intel Xeon).", "r²SCAN+rVV10 single point in VASP, after a rough start in RPBE, 16 runs (256 atoms): 2,543 to 11,984 s each on 32 vCPUs (AMD EPYC, Intel Xeon).", "rev-vdW-DF2 single point in VASP, after a rough start in RPBE, 7 runs (256 atoms): 1,307 to 2,501 s each on 32 vCPUs (AMD EPYC, Intel Xeon).", "RPBE single point in VASP, after a rough start in RPBE, 7 runs (256 atoms): 1,076 to 5,319 s each on 32 vCPUs (AMD EPYC, Intel Xeon).", "HSE06-D3(BJ) single point in VASP, after a rough start in RPBE, 7 runs (256 atoms): 16,405 to 37,375 s each on 32 vCPUs (AMD EPYC, Intel Xeon)."]}